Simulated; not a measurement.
{"formula": "ZrTaOs", "space_group": "Imma", "property": "orbital make-up of the electronic states", "method": {"name": "r²SCAN, with Löwdin's projections of the states", "program": "our DFT code", "known_error": "In our tests on 61 crystals, our DFT code and VASP agreed within 0.05 eV on a centre and 1 point on a share nine times in ten, but another choice of orbitals often changes a share by 10 to 60% of itself, and typically moves a centre by 0.1 eV, or by 0.3 for an early metal's d and 0.7 for a metal's p."}, "notes": ["Our DFT code projects the states on free atoms' orbitals, made orthogonal by Löwdin's method, and our own script averages over energy, so counts and shares are approximate.", "A shell's centre is the mean energy of the middle 80% of its filled states, over all its element's atoms, and its marks are the means around their 10% and 90% points. Its count includes its share of the bonds, so a formally empty shell has one too.", "Energies are from the Fermi level, and states are counted down to −12 eV, or −17 for Zr 4d and Ta 5d. A shell may have gaps between its marks, so its centre is a mean and needn't be a level. Weight in a distant band can pull a mark far out, and the centre too.", "Densities of states are of both spins, and are converged to about 5%, except beside narrow peaks and in dips. Those at the Fermi level are averaged over about 0.1 eV, so beside a steep edge they take in its tail.", "The rest of the states lies in shells that aren't named, such as most elements' outer s, or in no orbital, as between the atoms. Most metals' empty p shells aren't projected on, so their neighbours' counts and shares take in part of that weight.", "These states are calculated without spin–orbit coupling, which would split Os 5d and Ta 5d."], "structure": {"cell": {"a": 5.514, "b": 5.548, "c": 7.226}, "sites": [["Zr", "4e", 0, 0.25, 0.6348], ["Ta", "4c", 0.25, 0.25, 0.25], ["Os", "4a", 0, 0, 0]], "relaxed_in": "r²SCAN", "starting_structure": "a calculated one from the Alexandria database"}, "values": {"filled_shells": {"Zr 4d": {"electrons_per_atom": 3.0, "centre_eV": -2.06, "lower_mark_eV": -4.5, "upper_mark_eV": -0.5}, "Ta 5d": {"electrons_per_atom": 4.0, "centre_eV": -2.51, "lower_mark_eV": -4.8, "upper_mark_eV": -0.6}, "Os 5d": {"electrons_per_atom": 6.9, "centre_eV": -3.03, "lower_mark_eV": -4.7, "upper_mark_eV": -1.1}}, "states_at_the_fermi_level_per_eV_per_atom": 0.73, "mean_states_per_eV_per_atom_in_ranges_from_the_fermi_level": {"−1.5 to 0 eV": 0.87, "−0.3 to 0 eV": 0.65, "0 to 0.3 eV": 0.68, "0 to 1.5 eV": 0.81}, "shares_at_the_fermi_level_percent": {"Os 5d": 43, "Zr 4d": 25, "Ta 5d": 23, "the rest": 9}, "states_at_the_fermi_level_per_eV_per_atom_of_its_element": {"Zr 4d": 0.55, "Ta 5d": 0.5, "Os 5d": 0.94}}, "ground_state": {"method": "r²SCAN", "program": "our DFT code", "energy_above_hull_meV_per_atom": 12, "magnetic_order": "none"}, "notes_on_the_results": {"notes": ["Within 1.5 eV of the Fermi level the density of states, per eV and atom and averaged over about 0.1 eV, is highest (1.50) at +0.90 eV. It stays above half of that from +0.68 to +1.23 eV. Within 1.5 eV of the Fermi level it is lowest (0.54) at +0.40 eV."]}, "run_times": {"this_property": ["Our DFT code, r²SCAN single point with density of states (6 atoms, 9×9×9 k-mesh, 17×17×17 k-mesh for the density of states): 46 s on 16 vCPUs (Intel Xeon)."]}}